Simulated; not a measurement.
{"formula": "C6H16Cl2N12O", "space_group": "Cmc2_1", "property": "electric field gradients and quadrupole couplings", "method": {"name": "r²SCAN+rVV10", "program": "dft", "known_error": "In our tests on 74 crystals, 83 quadrupole couplings of various elements lay typically 10% from the measured ones, and within 25% four times in five, though small ones can be far off."}, "notes": ["The gradients are for atoms at rest. Vzz is the tensor's principal value of largest size. A coupling is the size of eQVzz/h, for the isotope's tabulated quadrupole moment Q (Stone, IAEA, INDC(NDS)-0833, 2021). A site's number counts its element's sites in the structure's order.", "Our tests had no ²H, and no ¹⁴N in a molecule. Where water or a CH₃, NH₃ or NH₄ group turns, a measured coupling is an average, and can be far smaller.", "The remaining notes are on the crystal's structure and ground state.", "In a crystal of molecules, the gap in r²SCAN+rVV10 was typically 35 to 45% narrower than by G₀W₀ in our tests."], "caution": "Some of these results are doubtful; see the notes after them.", "values": {"sites": {"C1": {"Vzz_1e21_V_per_m2": 2.49, "asymmetry": 0.86}, "C2": {"Vzz_1e21_V_per_m2": 2.47, "asymmetry": 0.88}, "C3": {"Vzz_1e21_V_per_m2": 2.89, "asymmetry": 0.19}, "H1": {"Vzz_1e21_V_per_m2": 3.8, "asymmetry": 0.11, "isotope": "2H", "quadrupole_coupling_size_MHz": 0.263, "highest_NQR_line_MHz": 0.204}, "H2": {"Vzz_1e21_V_per_m2": 3.62, "asymmetry": 0.12, "isotope": "2H", "quadrupole_coupling_size_MHz": 0.25, "highest_NQR_line_MHz": 0.195}, "H3": {"Vzz_1e21_V_per_m2": 3.23, "asymmetry": 0.17, "isotope": "2H", "quadrupole_coupling_size_MHz": 0.223, "highest_NQR_line_MHz": 0.177}, "H4": {"Vzz_1e21_V_per_m2": 3.23, "asymmetry": 0.16, "isotope": "2H", "quadrupole_coupling_size_MHz": 0.223, "highest_NQR_line_MHz": 0.177}, "H5": {"Vzz_1e21_V_per_m2": 3.34, "asymmetry": 0.19, "isotope": "2H", "quadrupole_coupling_size_MHz": 0.231, "highest_NQR_line_MHz": 0.184}, "H6": {"Vzz_1e21_V_per_m2": 3.24, "asymmetry": 0.18, "isotope": "2H", "quadrupole_coupling_size_MHz": 0.224, "highest_NQR_line_MHz": 0.178}, "H7": {"Vzz_1e21_V_per_m2": 2.92, "asymmetry": 0.23, "isotope": "2H", "quadrupole_coupling_size_MHz": 0.202, "highest_NQR_line_MHz": 0.163}, "H8": {"Vzz_1e21_V_per_m2": 2.87, "asymmetry": 0.2, "isotope": "2H", "quadrupole_coupling_size_MHz": 0.199, "highest_NQR_line_MHz": 0.159}, "H9": {"Vzz_1e21_V_per_m2": 2.79, "asymmetry": 0.21, "isotope": "2H", "quadrupole_coupling_size_MHz": 0.193, "highest_NQR_line_MHz": 0.155}, "O": {"Vzz_1e21_V_per_m2": -13.6, "asymmetry": 0.86, "isotope": "17O", "quadrupole_coupling_size_MHz": 8.4, "highest_NQR_line_MHz": 2.27}, "N1": {"Vzz_1e21_V_per_m2": -6.56, "asymmetry": 0.38, "isotope": "14N", "quadrupole_coupling_size_MHz": 3.24, "highest_NQR_line_MHz": 2.74}, "N2": {"Vzz_1e21_V_per_m2": -6.69, "asymmetry": 0.45, "isotope": "14N", "quadrupole_coupling_size_MHz": 3.31, "highest_NQR_line_MHz": 2.85}, "N3": {"Vzz_1e21_V_per_m2": -7.38, "asymmetry": 0.29, "isotope": "14N", "quadrupole_coupling_size_MHz": 3.65, "highest_NQR_line_MHz": 3.0}, "N4": {"Vzz_1e21_V_per_m2": -6.51, "asymmetry": 0.49, "isotope": "14N", "quadrupole_coupling_size_MHz": 3.22, "highest_NQR_line_MHz": 2.81}, "N5": {"Vzz_1e21_V_per_m2": 6.21, "asymmetry": 0.72, "isotope": "14N", "quadrupole_coupling_size_MHz": 3.07, "highest_NQR_line_MHz": 2.86}, "N6": {"Vzz_1e21_V_per_m2": 6.17, "asymmetry": 0.72, "isotope": "14N", "quadrupole_coupling_size_MHz": 3.05, "highest_NQR_line_MHz": 2.83}, "Cl1": {"Vzz_1e21_V_per_m2": 1.78, "asymmetry": 0.23, "Vzz_axis": "towards a neighbouring H", "isotope": "35Cl", "quadrupole_coupling_size_MHz": 3.52, "highest_NQR_line_MHz": 1.77}, "Cl2": {"Vzz_1e21_V_per_m2": 2.48, "asymmetry": 0.65, "Vzz_axis": "at 22° to the line to its nearest atom, an H", "isotope": "35Cl", "quadrupole_coupling_size_MHz": 4.9, "highest_NQR_line_MHz": 2.62}}}, "structure": {"cell": {"a": 16.577, "b": 12.138, "c": 6.799}, "sites": [["C", "8b", 0.1949, 0.0859, 0], ["C", "8b", 0.1967, 0.1086, 0.4987], ["C", "8b", 0.1943, 0.4907, 0.1006], ["H", "4a", 0, 0.2635, 0.7194], ["H", "4a", 0, 0.3251, 0.917], ["H", "8b", 0.0895, 0.4204, 0.1938], ["H", "8b", 0.0897, 0.4358, 0.6937], ["H", "8b", 0.0959, 0.171, 0.9198], ["H", "8b", 0.1018, 0.2032, 0.4047], ["H", "8b", 0.0992, 0.0104, 0.4096], ["H", "8b", 0.1762, 0.2515, 1.0145], ["H", "8b", 0.1833, 0.2749, 0.5078], ["O", "4a", 0, 0.3375, 0.7748], ["N", "8b", 0.1192, 0.4923, 0.1673], ["N", "8b", 0.1533, 0.177, 0.9706], ["N", "8b", 0.1583, 0.0119, 0.4555], ["N", "8b", 0.1578, 0.2014, 0.4663], ["N", "8b", 0.2287, 0.3912, 0.0704], ["N", "8b", 0.2306, 0.411, 0.5704], ["Cl", "4a", 0, 0.0744, 0.7354], ["Cl", "4a", 0, 0.2823, 0.2335]], "relaxed_in": "r²SCAN+rVV10", "starting_structure": "a measured one from the Crystallography Open Database"}, "ground_state": {"method": "r²SCAN+rVV10", "program": "dft", "energy_above_hull_meV_per_atom": 20, "magnetic_order": "none"}, "notes_on_the_results": {"notes": ["By Löwdin's projections, Cl1's p orbital along the axis of Vzz holds 1.88 electrons, and the two across it 1.91 each on average; Cl2's p orbital along the axis of Vzz holds 1.86 electrons, and the two across it 1.91 each on average. These counts move charge from anions to cations, so they compare only between sites with like neighbours, and to about 0.03 electron. In our tests an imbalance of under 0.2 electron followed the gradient poorly.", "Where the asymmetry is near 1, Vzz's sign and axis say little.", "The remaining notes are on the crystal's structure and ground state.", "Its volume ends 5% smaller than in the measured structure from which it began. The calculation leaves out thermal and zero-point expansion."]}, "run_times": {"this_property": ["r²SCAN+rVV10 single point with electric field gradients (74 atoms, 54 k-points): 23 s on 16 vCPUs (AMD EPYC).", "r²SCAN+rVV10 single point (74 atoms, 54 k-points): 31 s on 16 vCPUs (AMD EPYC).", "Together these used 14 vCPU-minutes."]}}